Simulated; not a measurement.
{"formula": "Mg2GeSe4", "space_group": "Pnma", "property": "relaxed structure and ground state", "method": {"name": "RPBE", "program": "dft", "in_general": "The crystal is relaxed with density functional theory in a plane-wave PAW code, using RPBE, a GGA functional, with spin. DFT starts from a learned potential's guess (PET-MAD or PET-OMat) where that lies near the starting structure, and from the starting structure too where the guess goes far. A few collinear magnetic orders are tried wherever a moment survives, and the relaxation keeps the starting symmetry unless such an order lowers it. All this is at 0 K, for perfectly ordered crystals, without zero-point energy, spin–orbit coupling, a Hubbard U or long-range dispersion forces."}, "values": {"volume_Å3_per_atom": 25.65, "density_g_per_cm3": 4.04, "formation_energy_eV_per_atom": -0.79, "band_gap_eV": 1.51, "least_direct_gap_eV": 1.54, "magnetic_order": "none"}, "structure": {"cell": {"a": 13.816, "b": 8.054, "c": 6.454}, "sites": [["Mg", "4a", 0, 0, 0], ["Mg", "4c", 0.232, 0.25, 0.5], ["Ge", "4c", 0.4116, 0.25, 0.9112], ["Se", "4c", 0.0698, 0.25, 0.7489], ["Se", "4c", 0.4069, 0.25, 0.2806], ["Se", "8d", 0.1674, 0.5176, 0.2456]], "relaxed_in": "RPBE", "starting_structure": "a calculated one from the Materials Project", "before_relaxation": {"space_group": "Pnma", "cell": {"a": 13.5, "b": 7.854, "c": 6.338}, "sites": [["Mg", "4a", 0, 0, 0], ["Mg", "4c", 0.2308, 0.25, 0.4973], ["Ge", "4c", 0.4114, 0.25, 0.9104], ["Se", "4c", 0.0708, 0.25, 0.7481], ["Se", "4c", 0.4071, 0.25, 0.2784], ["Se", "8d", 0.1681, 0.5156, 0.245]]}}, "notes_on_the_results": {"notes": ["Relaxed Mg₂GeSe₄: space group Pnma, 28 atoms in the primitive cell, 25.65 Å³ per atom, 4.04 g/cm³", "Neighbours: Mg1 has 6 Se (2 at 2.76, 2 at 2.78 and 2 at 2.81 Å) [MgSe₆ octahedron, angles 83 to 97°]. Mg2 has 6 Se at 2.76 to 2.85 Å [MgSe₆ octahedron, angles 82 to 98°]. Ge has 4 Se (1 at 2.38 and 3 at 2.42 Å) [GeSe₄ tetrahedron, angles 102 to 117°]. Se1 has 1 Ge at 2.42 Å and 3 Mg at 2.76 Å. Se2 has 1 Ge at 2.38 Å and 3 Mg (2 at 2.78 and 1 at 2.80 Å). Se3 has 1 Ge at 2.42 Å and 3 Mg (1 at 2.81, 1 at 2.82 and 1 at 2.85 Å). The shortest Mg–Ge distance is 3.55 Å.", "Formation energy: −0.790 eV per atom, from hcp Mg (space group P6_3/mmc), Ge (space group Fd-3m) and trigonal Se (space group P3_121).", "Magnetism: no moments survive from a start with parallel spins.", "Band gap (RPBE): 1.51 eV, indirect, from Γ to a point near k = (0, 0, 0.33). The least direct gap is 1.54 eV, at Γ. Here k is in the reciprocal axes of the conventional cell."]}, "run_times": {"this_calculation": ["The learned potential PET-MAD, first guess at the structure, which DFT may not use (28 atoms): 11 s on 4 vCPUs (Intel Xeon).", "RPBE single point, 2 runs (28 atoms): 30 s (60 k-points) and 41 s (18 k-points, spin-polarised) on 4 vCPUs (AMD EPYC).", "RPBE relaxation (28 atoms, 18 k-points, 6 steps): 11 s on 16 vCPUs (AMD EPYC).", "RPBE single point with band energies, 2 runs (28 atoms, 18 k-points): 11 s (bands at 30 k-points) and 23 s (bands at 80 k-points) on 16 vCPUs (AMD EPYC).", "Together these used 17 vCPU-minutes."]}}